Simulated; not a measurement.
{"reaction": "Sr(EtCp)2 → Sr(EtCp) + EtCp", "what": "Loss of EtCp from bis(ethylcyclopentadienyl)strontium as a radical, in the gas", "ligands": {"EtCp": "ethylcyclopentadienyl"}, "about": "Each species is calculated as one uncharged molecule in vacuum, in its lowest form found, whatever its form in a real solid, liquid or vapour. Molecules are chosen to fill series, and some have never been made.", "series": ["Loss of EtCp from M(EtCp)2 as a radical, in the gas", "Loss of X from SrX2 as a radical, in the gas"], "method": {"program": "The DFT code, in Gaussian basis sets, with all electrons and scalar relativity (X2C).", "structures": "Shapes, conformers and spins were searched with the learned potential OrbMol-v2. The lowest few of each spin were then relaxed in PBE0-D3(BJ), which also gave the harmonic vibrations. That used x2c-TZVPPall on C and H, and the energies' basis on other atoms.", "energies": "Single points on those structures, each with a search for lower electronic states, in x2c-TZVPPall (quadruple zeta from K on) with added diffuse functions, and with no counterpoise correction. Open shells are unrestricted, and so is a singlet where that lowers it. Each species has the spin that is lowest in ωB97M-V, which is the main method. ωB97M(2) is a double hybrid.", "CCSD(T)": "On restricted Hartree–Fock orbitals, in x2c-TZVPPall, plus MP2's change on going to x2c-QZVPPall with added diffuse functions. Hf to Hg instead have cc-pwCVTZ-PP and cc-pwCVQZ-PP, with core potentials. The valence is correlated, with any shells just under it, and the rest is frozen. It isn't extrapolated to a complete basis.", "thermal_terms": "An ideal gas at 1 bar, of rigid rotors with PBE0-D3(BJ)'s unscaled harmonic vibrations. The entropy of modes under about 100 cm⁻¹ is damped by Grimme's formula. Only one conformer counts, so entropies and free energies of floppy molecules are rough. All the methods share these terms, and the spin–orbit shift.", "charges_and_bond_orders": "Intrinsic charges and spin populations come from the DFT code's own form of intrinsic atomic orbitals, and bond orders are Wiberg–Mayer indices in similar orbitals.", "spin_orbit_coupling": "Its shift is that of self-consistent two-component PBE0, in a triple-zeta basis with spin–orbit core potentials on heavy atoms. A light degenerate radical has its first-order lowering instead, and a free F, Cl or Br atom has its hydride's shift plus that lowering (an atom's from the DFT code's built-in PBE atom)."}, "check_against_measurements": "This reaction counts as unchecked, as the check had too few cases like it. On 36 measured main-group bond enthalpies (nearly all to H, halogens or alkyls, and none of them to Ga or In), ωB97M-V is off by a mean of 10 kJ/mol (3.1%), and passes the marks that were set beforehand.", "check_of_the_search": "Of 139 random reactions that were searched again, with 2.5 times the effort and other random starts, 0 of 263 species and 2 of 32 saddles came out over 4 kJ/mol lower. The largest fall in a barrier was 41 kJ/mol (13%). The reaction enthalpies moved by a mean of 0.1 kJ/mol (0.04%). That leaves out 1 whose repeat hadn't ended.", "products_less_reactants": {"enthalpy_at_298_K_kJ_per_mol": {"ωB97M-V": 378.2, "PBE0-D3(BJ)": 356.4, "r²SCAN-D4": 352.1, "ωB97M(2)": 368.1, "CCSD(T)": 377.2}, "agreement": "The 5 values agree on its sign. They span 26 kJ/mol, or 7% of ωB97M-V's.", "its_parts_kJ_per_mol": {"ωB97M-V electronic energy": 385.9, "spin–orbit shift": 0.0, "PBE0-D3(BJ) zero-point energy": -7.0, "heating to 298 K": -0.7}, "PBE0-D3(BJ)_entropy_at_298_K_J_per_mol_K": 189, "ωB97M-V_Gibbs_energy_at_1_bar_kJ_per_mol": {"298 K": 322, "500 K": 280, "700 K": 238}, "D3(BJ)_dispersion's_part_of_PBE0's_value_kJ_per_mol": 18.4}, "the_broken_bond_in_PBE0-D3(BJ)": {"ligand": "EtCp", "binds": "by 5 of its 5 possible donor atoms", "distances_Å": {"Sr–C": [2.771, 2.771, 2.772, 2.789, 2.79]}, "sum_of_those_bonds'_orders": 0.33, "ligand's_intrinsic_charge_e": -0.95, "ligand's_Bader_charge_e": -0.76, "electronic_energy_to_part_the_unrelaxed_fragments_kJ_per_mol": 388, "their_relaxation_afterwards_kJ_per_mol": {"the rest": -4, "the ligand": -21}}, "ceilings_on_the_rate": {"method": "A rough ceiling, as no path was searched: the equilibrium constant, times the rate at which the two products would rejoin if every collision of hard spheres 5 Å across did so, and at most kT/h. A barrier to rejoining, a change of spin or the need to line up makes the real rate lower, perhaps by powers of ten. It's the forward rate alone, in the high-pressure limit, so a small molecule at a reactor's pressure can be far slower, and a surface far faster. The rates aren't checked against measurements, and an error of 10 kJ/mol changes one 8-fold at 300 °C. The methods share their entropies, whose error can be tenfold too, and isn't in the spread.", "200 °C": {"log10_of_the_rate_per_s": {"ωB97M-V": -21.8, "PBE0-D3(BJ)": -19.4, "r²SCAN-D4": -19.0, "ωB97M(2)": -20.7, "CCSD(T)": -21.7}, "spread_across_methods_in_powers_of_ten": 2.9, "in_ωB97M-V": {"set_by": "the products' parting", "ΔH_kJ_per_mol": 376, "log10_of_the_prefactor_of_exp(−ΔH/RT)_per_s": 19.7}}, "300 °C": {"log10_of_the_rate_per_s": {"ωB97M-V": -14.5, "PBE0-D3(BJ)": -12.5, "r²SCAN-D4": -12.1, "ωB97M(2)": -13.6, "CCSD(T)": -14.4}, "spread_across_methods_in_powers_of_ten": 2.4, "in_ωB97M-V": {"set_by": "the products' parting", "ΔH_kJ_per_mol": 375, "log10_of_the_prefactor_of_exp(−ΔH/RT)_per_s": 19.7}}, "400 °C": {"log10_of_the_rate_per_s": {"ωB97M-V": -9.3, "PBE0-D3(BJ)": -7.6, "r²SCAN-D4": -7.3, "ωB97M(2)": -8.5, "CCSD(T)": -9.2}, "spread_across_methods_in_powers_of_ten": 2.0, "in_ωB97M-V": {"set_by": "the products' parting", "ΔH_kJ_per_mol": 374, "log10_of_the_prefactor_of_exp(−ΔH/RT)_per_s": 19.7}}}, "species": [{"species": "Sr(EtCp)2", "name": "bis(ethylcyclopentadienyl)strontium", "formula": "C14H18Sr", "spin": "singlet", "starts_relaxed": {"by the learned potential": 40, "by DFT, until clearly higher": 3}, "in_PBE0-D3(BJ)": {"bonds_to_the_centre": [{"ligand": "EtCp", "count": 2, "binds": "by 5 of its 5 possible donor atoms", "distances_Å": {"Sr–C": [2.771, 2.771, 2.772, 2.789, 2.79]}, "sum_of_those_bonds'_orders": 0.33, "ligand's_intrinsic_charge_e": -0.95}], "angles_degrees": {"EtCp–Sr–EtCp": [172]}, "centre's_charge_e": {"intrinsic": 1.9, "Bader": 1.52}, "dipole_moment_D": 1.6, "highest_filled_level_eV": -5.81, "orbital_gap_eV": 5.2, "zero_point_energy_kJ_per_mol": 729.2, "entropy_at_298_K_J_per_mol_K": 543, "strongest_harmonic_infrared_bands_[cm⁻¹,km/mol]": [[266, 60], [762, 259], [832, 70], [3050, 75], [3102, 119]], "atoms_Å": "Sr 0.000 0.000 0.000; C -0.327 0.235 -2.742; C -1.621 0.416 -2.209; C -2.375 1.708 -2.130; C -2.110 2.477 -0.838; C -2.038 -0.827 -1.686; C -1.010 -1.771 -1.903; C 0.049 -1.114 -2.557; H 0.254 0.993 -3.252; H -3.448 1.514 -2.213; H -2.110 2.340 -2.981; H -2.668 3.415 -0.791; H -2.407 1.893 0.041; H -1.050 2.741 -0.740; H -3.002 -1.029 -1.237; H -1.054 -2.825 -1.664; H 0.963 -1.573 -2.908; C 0.455 1.309 2.403; C 0.440 -0.062 2.739; C -0.646 -0.780 3.479; C -1.767 -1.272 2.566; C 1.593 -0.646 2.171; C 2.320 0.361 1.498; C 1.615 1.571 1.642; H -0.276 2.042 2.720; H -0.222 -1.635 4.013; H -1.071 -0.121 4.240; H -2.554 -1.790 3.117; H -2.248 -0.437 2.043; H -1.391 -1.981 1.818; H 1.891 -1.681 2.280; H 3.276 0.235 1.009; H 1.936 2.540 1.285"}}, {"species": "Sr(EtCp)", "name": "(ethylcyclopentadienyl)strontium", "formula": "C7H9Sr", "spin": "doublet", "⟨S²⟩_in_ωB97M-V": 0.75, "starts_relaxed": {"by the learned potential": 32, "by DFT, until clearly higher": 3}, "in_PBE0-D3(BJ)": {"bonds_to_the_centre": [{"ligand": "EtCp", "count": 1, "binds": "by 5 of its 5 possible donor atoms", "distances_Å": {"Sr–C": [2.747, 2.748, 2.748, 2.748, 2.76]}, "sum_of_those_bonds'_orders": 0.38, "ligand's_intrinsic_charge_e": -0.98}], "centre's_charge_e": {"intrinsic": 0.98, "Bader": 0.78}, "centre's_intrinsic_spin_population": 0.97, "dipole_moment_D": 0.89, "highest_filled_level_eV": -3.55, "orbital_gap_eV": 2.0, "zero_point_energy_kJ_per_mol": 365.4, "entropy_at_298_K_J_per_mol_K": 387, "strongest_harmonic_infrared_bands_[cm⁻¹,km/mol]": [[250, 26], [775, 144], [840, 40], [3046, 44], [3125, 50]], "atoms_Å": "Sr 0.000 0.000 0.000; C 2.570 0.972 -0.021; C 1.873 1.805 -0.923; C 2.136 1.939 -2.391; C 3.207 2.981 -2.699; C 0.960 2.569 -0.164; C 1.100 2.216 1.196; C 2.097 1.227 1.284; H 3.362 0.284 -0.288; H 2.447 0.974 -2.804; H 1.212 2.212 -2.911; H 2.909 3.962 -2.325; H 3.384 3.063 -3.774; H 4.150 2.717 -2.217; H 0.297 3.328 -0.559; H 0.556 2.648 2.024; H 2.455 0.763 2.193"}}, {"species": "EtCp", "name": "ethylcyclopentadienyl radical", "formula": "C7H9", "smiles": "CCC1=CC=C[CH]1", "spin": "doublet", "⟨S²⟩_in_ωB97M-V": 0.765}], "run_times": ["search over shapes, conformers and spins, with the learned potential OrbMol-v2, 3 runs (16 to 33 atoms): 31 to 367 s each on 4 vCPUs (AMD EPYC).", "PBE0-D3(BJ) relaxations and vibrations, in the DFT code (33 atoms): 672 s on 16 vCPUs (AMD EPYC).", "single points in four functionals, with PBE0's charges and bond orders, in the DFT code (33 atoms): 280 s on 16 vCPUs (AMD EPYC).", "PBE0-D3(BJ) relaxations and vibrations, in the DFT code, 2 runs (16 to 17 atoms): 40 to 551 s each on 8 vCPUs (AMD EPYC).", "single points in four functionals, with PBE0's charges and bond orders, in the DFT code, 2 runs (16 to 17 atoms): 56 to 432 s each on 8 vCPUs (AMD EPYC).", "PBE0 single points without and with spin–orbit coupling, in the DFT code (33 atoms): 46 s on 16 vCPUs (AMD EPYC).", "CCSD(T) in a triple-zeta basis, and MP2 in a quadruple-zeta one, in the DFT code (33 atoms): 71 s on one H200.", "PBE0 single points without and with spin–orbit coupling, in the DFT code (17 atoms): 157 s on 8 vCPUs (AMD EPYC).", "CCSD(T) in a triple-zeta basis, and MP2 in a quadruple-zeta one, in the DFT code, in which at least one calculation stopped for want of memory (17 atoms): 470 s on 16 vCPUs (AMD EPYC).", "CCSD(T) in a triple-zeta basis, and MP2 in a quadruple-zeta one, in the DFT code (17 atoms): 2,092 s on 32 vCPUs (AMD EPYC).", "PBE0 single points without and with spin–orbit coupling, in the DFT code (16 atoms): 65 s on 4 vCPUs (AMD EPYC).", "CCSD(T) in a triple-zeta basis, and MP2 in a quadruple-zeta one, in the DFT code (16 atoms): 399 s on 16 vCPUs (AMD EPYC).", "PBE0-D3(BJ) single points of the two unrelaxed fragments, in the DFT code (17 atoms): 31 s on 8 vCPUs (AMD EPYC)."]}